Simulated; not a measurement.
{"material": "amorphous SiO₂/largely crystalline HfO₂ with an oxide layer of 75% Sn and 25% W", "family": "dipole layers between amorphous silica and largely crystalline hafnia", "design": {"dopant": "Sn", "codopant": "W", "share": 25}, "added_cations_1e14_per_cm2": {"Sn": 5.44, "W": 1.81}, "method": "Learned potentials made this structure. NEP89 quenched the two films, and PET-MAD relaxed them, and then, with every mass set to 25 u, melted the middle of the stack at 5000 K, held it at 3200 K for 4.5 ps, cooled it to 1400 K in 9 ps and then to 100 K, and relaxed it. r²SCAN at 500 eV (PAW, Γ point, dipole correction) then relaxed it for up to 12 steps, towards 0.12 eV/Å. Atoms tagged 0 stayed where the potentials put them, and those tagged 2 moved as one body. The undoped stacks' and crystalline oxides' values were calculated beforehand in the DFT code, with the same PAW files. A threshold shift is the vacuum step of a blank, which is the same stack with a layer of HfO₂, less this stack's.", "check_against_measurements": "This method missed its check: for six elements, differences between mean shifts were 0.32 V off, where 0.25 was allowed and predicting no change gives 0.44. That supports a large change's direction, and not its size. The other quantities are unchecked. No measured shift was compared for Sn. No measured shift was compared for W.", "limits": "There is no silicon channel, gate metal or fixed charge, and the layer was put at the interface by hand. The potentials have no explicit long-range electrostatics. PET-MAD's energies favour large dipoles more than r²SCAN's do, so it probably exaggerates differences between layers. The slab's free faces can set its gap. The melt's height is fixed by an assumed volume for each oxide, which the added thickness mostly repeats.", "note": "This is one small glass. Its step scatters from glass to glass by 0.6 to 1.2 V, depending on the layer, so only the mean of many is a prediction. A state's shares are as the DFT code divides it among the atoms, and another division would give other shares.", "zero_of_the_shifts": "The blank only adds HfO₂ to HfO₂, which should shift nothing, yet its vacuum step lies 0.26 ± 0.05 V from that of the stack with no layer, for an unknown cause. So the zero of these shifts is unsure by about that much, and those from the blank were mostly more negative than the measured ones. This layer's mean shift is negative from the blank and positive from the stack with no layer, so the calculation doesn't show which way it moves a threshold.", "threshold_shift_of_all_cells_V": {"mean": -0.111, "standard_error": 0.076, "cells": 116, "mean_from_the_stack_with_no_layer": 0.153}, "r2SCAN": {"vacuum_step_hafnia_less_silica_eV": -1.284, "slab_gap_eV": 2.225, "highest_filled_state_shares": {"Si": 0.0, "O": 0.94, "Hf": 0.06, "Sn": 0.0, "W": 0.0}, "lowest_empty_state_shares": {"Si": 0.0, "O": 0.55, "Hf": 0.05, "Sn": 0.38, "W": 0.02}, "threshold_shift_V": -0.135, "largest_force_left_eV_per_angstrom": 2.717, "dopants": {"Sn": {"effective_coordination_number": 4.49, "oxygen_bond_angstrom": 2.001, "share_of_its_oxygens_on_Si": 0.28, "share_of_its_oxygens_on_Hf": 0.56}, "W": {"effective_coordination_number": 4.47, "oxygen_bond_angstrom": 1.836, "share_of_its_oxygens_on_Si": 0.1, "share_of_its_oxygens_on_Hf": 0.4}}, "Si_O_Si_bridges": 44, "oxygens_on_one_Si": 8, "O_O_bonds": 0}, "structure_from_the_learned_potentials": {"cell_angstrom": [10.5, 10.5, 30.0], "elements": "Si O O Si Si Si Si O O Si Si O Si O O O O O O Si O O Si O O O O Si O Si O Si O O O O O O Si O O O Si O Si O Si Si O Si O Si Si O O Si O O O O O O O Si O Si O O O O O O O O O Hf Hf Hf O O O Hf O Hf O Hf O Hf Hf Hf O O O Hf O O Hf Hf O O Hf Hf O O O Hf O O Hf O O Hf O O O O O Hf Hf O O Hf O O Hf O O Hf Hf O O O O O O O O O O O Hf O O O O O O O Sn O O O Sn O O O Sn O O O Sn O O O Sn O W O Sn W", "tags": "00011000001101010111011001100101111101110100111110001101111001001010101012121222221222212211211211212121112211121121212211221222211121121121112211111111111111111111111111", "positions_angstrom": [[0.76, 0.581, 6.041], [4.452, 4.374, 8.207], [8.65, 3.185, 6.93], [6.336, 5.225, 13.27], [10.011, 4.895, 10.552], [4.683, 7.5, 6.74], [5.706, 1.906, 6.133], [0.191, 9.733, 6.748], [2.17, 0.05, 5.388], [8.631, 1.666, 6.341], [6.236, 7.053, 10.739], [4.649, 7.007, 10.428], [9.533, 9.768, 7.89], [7.52, 8.032, 15.209], [4.379, 6.017, 6.128], [0.847, 4.263, 11.28], [1.183, 1.844, 6.966], [1.662, 0.246, 10.939], [8.814, 4.456, 11.553], [8.205, 0.812, 12.509], [5.341, 3.475, 5.869], [5.762, 10.155, 9.409], [8.861, 3.883, 13.071], [3.704, 10.429, 7.643], [3.813, 7.754, 8.096], [7.769, 4.735, 13.942], [10.3, 6.492, 10.406], [9.352, 4.511, 7.534], [2.787, 3.875, 6.23], [1.096, 4.876, 12.799], [4.206, 8.718, 5.75], [7.058, 9.601, 14.853], [10.231, 9.941, 9.333], [7.167, 0.159, 16.08], [8.019, 10.195, 13.663], [6.831, 0.66, 11.615], [7.197, 1.58, 5.591], [6.56, 8.536, 11.331], [3.245, 4.311, 9.298], [6.573, 5.92, 11.82], [8.646, 0.603, 7.583], [3.89, 4.007, 10.705], [1.56, 3.396, 7.178], [2.054, 3.38, 8.723], [3.323, 7.174, 9.531], [0.881, 7.319, 16.156], [0.87, 7.395, 11.251], [3.204, 0.64, 11.204], [2.158, 7.937, 10.371], [7.62, 7.162, 7.889], [9.89, 1.242, 5.348], [4.726, 0.668, 8.674], [5.878, 9.969, 11.033], [3.194, 1.628, 12.475], [8.622, 8.436, 7.886], [0.148, 10.16, 10.878], [7.12, 6.812, 9.396], [3.817, 1.334, 9.842], [5.527, 6.224, 14.18], [9.582, 4.357, 9.13], [0.354, 4.46, 6.898], [0.138, 8.757, 11.672], [4.675, 0.869, 5.414], [4.265, 4.461, 6.583], [9.531, 0.577, 11.598], [3.661, 10.243, 6.018], [2.573, 5.776, 9.274], [8.454, 5.859, 7.305], [1.273, 6.481, 12.538], [5.608, 1.663, 7.75], [8.435, 2.32, 13.091], [6.298, 7.531, 7.002], [9.932, 10.32, 19.055], [6.539, 1.608, 24.65], [10.062, 8.61, 21.04], [5.101, 1.607, 23.124], [8.78, 0.485, 17.268], [10.357, 5.102, 23.12], [6.214, 10.356, 22.837], [8.984, 5.101, 24.588], [3.688, 6.862, 22.645], [10.351, 1.607, 23.121], [9.049, 5.887, 16.308], [5.099, 8.608, 23.13], [3.686, 10.36, 22.642], [7.687, 10.356, 24.222], [8.946, 3.347, 22.637], [3.489, 6.832, 20.511], [7.689, 6.855, 24.222], [7.69, 3.352, 24.22], [10.132, 6.974, 19.058], [1.614, 4.788, 17.465], [3.728, 8.612, 24.602], [0.772, 5.212, 19.256], [7.518, 5.139, 20.854], [8.939, 6.857, 22.638], [3.51, 10.374, 20.478], [8.539, 0.009, 20.55], [1.287, 8.607, 24.649], [10.064, 5.194, 20.995], [2.437, 6.857, 24.227], [8.711, 3.416, 20.486], [6.222, 3.355, 22.829], [2.143, 7.073, 18.774], [4.684, 3.821, 18.756], [3.649, 3.199, 20.455], [0.973, 3.355, 22.829], [6.545, 5.103, 24.65], [0.843, 1.489, 19.251], [7.33, 6.952, 19.026], [7.54, 8.713, 20.815], [2.438, 3.355, 24.223], [7.635, 1.777, 20.547], [9.781, 7.542, 14.008], [0.966, 6.857, 22.836], [4.856, 8.638, 20.97], [0.964, 10.358, 22.836], [8.65, 6.928, 20.557], [2.434, 10.358, 24.226], [8.98, 8.607, 24.592], [7.481, 10.272, 18.722], [6.132, 8.669, 19.261], [3.73, 1.607, 24.598], [3.695, 3.353, 22.641], [4.856, 10.316, 16.67], [6.214, 6.858, 22.839], [1.293, 5.104, 24.649], [10.351, 8.608, 23.122], [5.106, 5.104, 23.125], [4.823, 6.865, 19.046], [6.385, 5.428, 16.938], [2.292, 1.612, 20.745], [8.936, 10.358, 22.635], [4.851, 5.08, 21.002], [4.783, 1.59, 20.991], [6.54, 8.606, 24.652], [2.356, 5.004, 20.439], [4.661, 10.159, 18.797], [1.287, 1.61, 24.651], [10.12, 1.558, 20.973], [6.143, 5.251, 19.284], [2.44, 4.386, 13.506], [3.733, 5.106, 24.594], [8.98, 1.602, 24.595], [5.598, 3.781, 13.12], [5.45, 9.535, 14.745], [2.404, 2.555, 15.85], [10.324, 4.306, 13.665], [5.758, 7.082, 15.93], [4.837, 1.956, 16.731], [1.962, 10.229, 19.055], [2.996, 10.338, 16.284], [2.554, 6.391, 16.835], [7.739, 4.01, 18.697], [4.322, 9.993, 11.551], [5.896, 8.574, 17.238], [0.85, 8.622, 19.483], [3.899, 4.778, 16.316], [9.5, 9.269, 16.374], [10.348, 3.382, 19.148], [1.362, 0.724, 15.489], [8.471, 2.42, 16.454], [2.359, 8.525, 20.866], [0.274, 1.21, 17.209], [7.986, 4.242, 16.746], [2.571, 2.597, 18.581], [3.542, 3.174, 17.068], [3.826, 7.552, 16.03], [3.814, 3.442, 12.544], [9.638, 7.535, 15.697]]}, "structure_after_r2SCAN": {"cell_angstrom": [10.5, 10.5, 30.0], "elements": "Si O O Si Si Si Si O O Si Si O Si O O O O O O Si O O Si O O O O Si O Si O Si O O O O O O Si O O O Si O Si O Si Si O Si O Si Si O O Si O O O O O O O Si O Si O O O O O O O O O Hf Hf Hf O O O Hf O Hf O Hf O Hf Hf Hf O O O Hf O O Hf Hf O O Hf Hf O O O Hf O O Hf O O Hf O O O O O Hf Hf O O Hf O O Hf O O Hf Hf O O O O O O O O O O O Hf O O O O O O O Sn O O O Sn O O O Sn O O O Sn O O O Sn O W O Sn W", "tags": "00011000001101010111011001100101111101110100111110001101111001001010101012121222221222212211211211212121112211121121212211221222211121121121112211111111111111111111111111", "positions_angstrom": [[0.76, 0.581, 6.041], [4.452, 4.374, 8.207], [8.65, 3.185, 6.93], [6.358, 5.568, 13.427], [10.016, 5.034, 10.494], [4.683, 7.5, 6.74], [5.706, 1.906, 6.133], [0.191, 9.733, 6.748], [2.17, 0.05, 5.388], [8.631, 1.666, 6.341], [6.24, 7.155, 10.747], [4.653, 7.107, 10.453], [9.533, 9.768, 7.89], [7.914, 8.576, 15.432], [4.379, 6.017, 6.128], [0.811, 4.352, 11.255], [1.183, 1.844, 6.966], [1.72, 0.337, 11.006], [8.799, 4.836, 11.568], [8.297, 1.051, 12.384], [5.341, 3.475, 5.869], [5.759, 10.166, 9.421], [8.825, 4.148, 13.036], [3.704, 10.429, 7.643], [3.813, 7.754, 8.096], [7.784, 4.955, 14.019], [10.36, 6.608, 10.248], [9.352, 4.511, 7.534], [2.787, 3.875, 6.23], [1.066, 4.989, 12.756], [4.206, 8.718, 5.75], [7.409, 10.05, 14.885], [10.277, 10.005, 9.306], [7.438, 0.74, 16.028], [8.293, 10.54, 13.651], [6.899, 0.747, 11.59], [7.197, 1.58, 5.591], [6.608, 8.628, 11.34], [3.248, 4.316, 9.295], [6.525, 6.104, 11.928], [8.646, 0.603, 7.583], [3.942, 4.026, 10.697], [1.56, 3.396, 7.178], [2.054, 3.38, 8.723], [3.331, 7.208, 9.537], [1.142, 7.957, 16.533], [0.856, 7.514, 11.18], [3.264, 0.753, 11.242], [2.176, 8.023, 10.344], [7.62, 7.162, 7.889], [9.89, 1.242, 5.348], [4.726, 0.668, 8.674], [5.917, 10.053, 11.046], [3.308, 1.79, 12.49], [8.622, 8.436, 7.886], [0.202, 10.278, 10.839], [7.119, 6.84, 9.412], [3.844, 1.378, 9.838], [5.813, 6.673, 14.327], [9.582, 4.357, 9.13], [0.354, 4.46, 6.898], [0.108, 8.866, 11.619], [4.675, 0.869, 5.414], [4.265, 4.461, 6.583], [9.627, 0.794, 11.507], [3.661, 10.243, 6.018], [2.598, 5.79, 9.333], [8.454, 5.859, 7.305], [1.171, 6.594, 12.489], [5.608, 1.663, 7.75], [8.386, 2.59, 12.906], [6.298, 7.531, 7.002], [10.1, 11.234, 19.249], [6.696, 2.483, 24.83], [10.227, 9.474, 21.18], [5.258, 2.482, 23.304], [8.91, 1.217, 17.389], [10.513, 5.978, 23.3], [6.37, 11.231, 23.017], [9.141, 5.976, 24.768], [3.844, 7.738, 22.825], [10.508, 2.482, 23.301], [9.387, 6.502, 16.506], [5.256, 9.483, 23.31], [3.842, 11.235, 22.822], [7.843, 11.23, 24.402], [9.102, 4.222, 22.817], [3.646, 7.684, 20.712], [7.846, 7.73, 24.402], [7.847, 4.227, 24.4], [10.279, 7.825, 19.2], [2.114, 5.449, 17.814], [3.885, 9.487, 24.782], [0.948, 6.079, 19.432], [7.679, 5.97, 21.058], [9.096, 7.732, 22.818], [3.728, 11.226, 20.638], [8.668, 0.864, 20.749], [1.444, 9.482, 24.829], [10.235, 6.064, 21.128], [2.593, 7.732, 24.407], [8.862, 4.265, 20.695], [6.379, 4.23, 23.009], [2.297, 7.876, 18.999], [4.817, 4.645, 18.95], [3.764, 4.049, 20.682], [1.13, 4.23, 23.009], [6.702, 5.978, 24.83], [0.944, 2.413, 19.538], [7.504, 7.749, 19.245], [7.698, 9.567, 20.962], [2.595, 4.23, 24.403], [7.765, 2.621, 20.738], [10.265, 8.232, 14.297], [1.122, 7.732, 23.016], [5.001, 9.498, 21.12], [1.12, 11.233, 23.016], [8.838, 7.765, 20.763], [2.591, 11.233, 24.406], [9.137, 9.482, 24.772], [7.608, 11.103, 18.803], [6.302, 9.427, 19.449], [3.886, 2.482, 24.778], [3.851, 4.228, 22.821], [5.48, 11.051, 16.882], [6.371, 7.733, 23.018], [1.45, 5.979, 24.829], [10.507, 9.483, 23.302], [5.262, 5.979, 23.305], [4.966, 7.67, 19.228], [6.616, 6.213, 17.127], [2.38, 2.384, 20.973], [9.093, 11.233, 22.815], [4.99, 5.925, 21.158], [4.911, 2.442, 21.123], [6.697, 9.481, 24.832], [2.494, 5.839, 20.637], [4.849, 10.929, 18.894], [1.444, 2.485, 24.831], [10.222, 2.462, 21.167], [6.339, 6.08, 19.491], [2.421, 4.528, 13.462], [3.89, 5.981, 24.774], [9.136, 2.477, 24.775], [5.478, 4.229, 13.352], [5.815, 9.848, 14.882], [2.791, 3.198, 16.073], [10.312, 4.43, 13.656], [5.988, 7.801, 15.942], [5.229, 2.713, 17.036], [2.098, 11.082, 18.959], [3.646, 10.85, 16.115], [2.881, 7.109, 17.116], [7.901, 4.802, 18.892], [4.388, 10.122, 11.63], [6.174, 9.235, 17.405], [0.978, 9.469, 19.604], [4.214, 5.455, 16.429], [9.838, 9.993, 16.604], [10.545, 4.239, 19.303], [2.162, 1.458, 16.788], [8.478, 3.112, 16.687], [2.509, 9.484, 20.935], [0.357, 2.106, 17.325], [8.176, 4.992, 16.941], [2.85, 3.163, 18.736], [3.935, 3.956, 17.319], [4.055, 8.166, 16.115], [3.874, 3.624, 12.575], [9.931, 8.22, 15.95]]}, "run_times": ["melt and quench of 2 cells with the learned potential PET-MAD, 64 runs (170 atoms): 2,104 to 5,144 s each on 4 vCPUs (AMD EPYC, Intel Xeon).", "r²SCAN relaxation, 128 runs (170 atoms): 124 to 938 s each on 16 vCPUs (AMD EPYC, Intel Xeon).", "HSE06 single point, 3 runs (170 atoms): 432 to 1,078 s each on 16 vCPUs (AMD EPYC, Intel Xeon)."]}